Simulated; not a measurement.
{"formula": "BaTeS3", "space_group": "Pna2_1", "property": "infrared spectrum", "method": {"name": "r²SCAN+rVV10, from the harmonic vibrations at Γ and the Born charges, with the response to a field in r²SCAN", "program": "dft", "known_error": "In our tests of r²SCAN on 200 measured infrared and Raman lines of 41 crystals, half of the frequencies were within 1.6% and nine in ten within 7%, soft ones worst, but no intensity was compared with a measurement."}, "notes": ["By symmetry, the optical modes are 15A2, seen in Raman spectra alone; and 14A1 + 14B1 + 14B2, seen in both Raman and infrared spectra.", "Only a few kinds of bond are examined in naming a mode's motion, so it may also stretch others.", "The lines are at their harmonic, transverse frequencies. Stability away from Γ wasn't calculated. Intensities are areas, averaged over directions and for a mole of the formula as it's written. A relative one has the largest as 100, and is null where symmetry forbids the line. Brackets give the direction of the field that is absorbed. Only the main shares of the kinetic energy are given.", "The values leave out spin–orbit coupling.", "The remaining notes are on the crystal's structure and ground state.", "The gap in r²SCAN+rVV10 is typically 20 to 30% too narrow, by our tests.", "With spin–orbit coupling a gap in r²SCAN+rVV10 is usually too narrow, so it needn't be nearer the real one than the gap without."], "caution": "Some of these results are doubtful; see the notes after them.", "structure": {"cell": {"a": 7.886, "b": 6.919, "c": 10.451}, "sites": [["Ba", "4a", 0.1011, 0.041, 0], ["Te", "4a", 0.0539, 0.5334, 0.2191], ["S", "4a", 0.0012, 0.4054, 0.5002], ["S", "4a", 0.181, 0.8244, 0.2909], ["S", "4a", 0.2003, 0.8348, 0.7032]], "relaxed_in": "r²SCAN+rVV10", "starting_structure": "a calculated one from the Alexandria database"}, "values": {"infrared_active_lines": 42, "strongest_line_cm-1": 311, "its_intensity_km_per_mol": 404, "total_intensity_km_per_mol": 1822, "highest_polar_longitudinal_frequency_cm-1": 371, "lines": [{"frequency_cm-1": 42, "symmetry": "A2", "relative_intensity": null, "raman_active": true, "kinetic_energy": "Ba 44%, Te 33%, S 24%"}, {"frequency_cm-1": 49, "symmetry": "A1 (∥ c)", "relative_intensity": 0, "raman_active": true, "kinetic_energy": "Ba 49%, Te 28%, S 22%"}, {"frequency_cm-1": 57, "symmetry": "B2 (∥ b)", "relative_intensity": 0, "raman_active": true, "kinetic_energy": "Ba 54%, Te 26%, S 20%"}, {"frequency_cm-1": 57, "symmetry": "A1 (∥ c)", "relative_intensity": 0, "raman_active": true, "kinetic_energy": "Te 34%, Ba 34%, S 32%", "motion": "shifts TeS₃ groups"}, {"frequency_cm-1": 59, "symmetry": "A2", "relative_intensity": null, "raman_active": true, "kinetic_energy": "Ba 78%"}, {"frequency_cm-1": 60, "symmetry": "B1 (∥ a)", "relative_intensity": 0, "raman_active": true, "kinetic_energy": "Ba 62%, Te 21%, S 17%"}, {"frequency_cm-1": 67, "symmetry": "A2", "relative_intensity": null, "raman_active": true, "kinetic_energy": "Te 51%, S 24%, Ba 24%", "motion": "shifts TeS₃ groups"}, {"frequency_cm-1": 70, "symmetry": "A2", "relative_intensity": null, "raman_active": true, "kinetic_energy": "Ba 44%, Te 36%, S 20%"}, {"frequency_cm-1": 70, "symmetry": "B2 (∥ b)", "relative_intensity": 2, "raman_active": true, "kinetic_energy": "Ba 89%"}, {"frequency_cm-1": 72, "symmetry": "A1 (∥ c)", "relative_intensity": 0, "raman_active": true, "kinetic_energy": "Ba 74%, Te 16%"}, {"frequency_cm-1": 76, "symmetry": "B1 (∥ a)", "relative_intensity": 1, "raman_active": true, "kinetic_energy": "Ba 53%, S 39%"}, {"frequency_cm-1": 79, "symmetry": "A2", "relative_intensity": null, "raman_active": true, "kinetic_energy": "S 56%, Te 30%"}, {"frequency_cm-1": 80, "symmetry": "B2 (∥ b)", "relative_intensity": 8, "raman_active": true, "kinetic_energy": "Ba 61%, Te 30%"}, {"frequency_cm-1": 84, "symmetry": "A1 (∥ c)", "relative_intensity": 8, "raman_active": true, "kinetic_energy": "Ba 59%, Te 33%"}, {"frequency_cm-1": 88, "symmetry": "B1 (∥ a)", "relative_intensity": 5, "raman_active": true, "kinetic_energy": "Ba 51%, Te 35%"}, {"frequency_cm-1": 88, "symmetry": "A1 (∥ c)", "relative_intensity": 0, "raman_active": true, "kinetic_energy": "S 55%, Te 24%, Ba 21%"}, {"frequency_cm-1": 89, "symmetry": "A2", "relative_intensity": null, "raman_active": true, "kinetic_energy": "Ba 68%, Te 16%, S 15%"}, {"frequency_cm-1": 96, "symmetry": "B2 (∥ b)", "relative_intensity": 0, "raman_active": true, "kinetic_energy": "S 66%, Te 28%"}, {"frequency_cm-1": 97, "symmetry": "B1 (∥ a)", "relative_intensity": 0, "raman_active": true, "kinetic_energy": "Ba 55%, S 31%"}, {"frequency_cm-1": 101, "symmetry": "B1 (∥ a)", "relative_intensity": 0, "raman_active": true, "kinetic_energy": "Te 58%, S 29%", "motion": "shifts TeS₃ groups"}, {"frequency_cm-1": 103, "symmetry": "B1 (∥ a)", "relative_intensity": 0, "raman_active": true, "kinetic_energy": "S 52%, Te 39%"}, {"frequency_cm-1": 105, "symmetry": "A1 (∥ c)", "relative_intensity": 0, "raman_active": true, "kinetic_energy": "S 65%, Te 32%", "motion": "turns TeS₃ groups"}, {"frequency_cm-1": 105, "symmetry": "B2 (∥ b)", "relative_intensity": 2, "raman_active": true, "kinetic_energy": "Te 43%, Ba 29%, S 28%", "motion": "shifts TeS₃ groups"}, {"frequency_cm-1": 112, "symmetry": "A2", "relative_intensity": null, "raman_active": true, "kinetic_energy": "S 70%, Te 28%", "motion": "turns TeS₃ groups"}, {"frequency_cm-1": 115, "symmetry": "B2 (∥ b)", "relative_intensity": 0, "raman_active": true, "kinetic_energy": "S 55%, Te 39%"}, {"frequency_cm-1": 117, "symmetry": "A2", "relative_intensity": null, "raman_active": true, "kinetic_energy": "S 76%, Te 15%", "motion": "turns TeS₃ groups"}, {"frequency_cm-1": 124, "symmetry": "B2 (∥ b)", "relative_intensity": 6, "raman_active": true, "kinetic_energy": "S 79%, Te 16%", "motion": "turns TeS₃ groups"}, {"frequency_cm-1": 129, "symmetry": "A1 (∥ c)", "relative_intensity": 15, "raman_active": true, "kinetic_energy": "S 80%", "motion": "turns TeS₃ groups"}, {"frequency_cm-1": 136, "symmetry": "B1 (∥ a)", "relative_intensity": 0, "raman_active": true, "kinetic_energy": "S 87%", "motion": "turns TeS₃ groups"}, {"frequency_cm-1": 140, "symmetry": "A2", "relative_intensity": null, "raman_active": true, "kinetic_energy": "S 78%", "motion": "turns TeS₃ groups"}, {"frequency_cm-1": 145, "symmetry": "A1 (∥ c)", "relative_intensity": 6, "raman_active": true, "kinetic_energy": "S 85%", "motion": "turns TeS₃ groups"}, {"frequency_cm-1": 146, "symmetry": "B2 (∥ b)", "relative_intensity": 0, "raman_active": true, "kinetic_energy": "S 93%", "motion": "turns TeS₃ groups"}, {"frequency_cm-1": 150, "symmetry": "B1 (∥ a)", "relative_intensity": 30, "raman_active": true, "kinetic_energy": "S 89%", "motion": "bends TeS₃ groups"}, {"frequency_cm-1": 158, "symmetry": "A1 (∥ c)", "relative_intensity": 9, "raman_active": true, "kinetic_energy": "S 85%", "motion": "bends TeS₃ groups"}, {"frequency_cm-1": 159, "symmetry": "A2", "relative_intensity": null, "raman_active": true, "kinetic_energy": "S 90%", "motion": "bends TeS₃ groups"}, {"frequency_cm-1": 165, "symmetry": "B2 (∥ b)", "relative_intensity": 18, "raman_active": true, "kinetic_energy": "S 87%", "motion": "bends TeS₃ groups"}, {"frequency_cm-1": 170, "symmetry": "A1 (∥ c)", "relative_intensity": 0, "raman_active": true, "kinetic_energy": "S 91%", "motion": "bends TeS₃ groups"}, {"frequency_cm-1": 171, "symmetry": "B1 (∥ a)", "relative_intensity": 0, "raman_active": true, "kinetic_energy": "S 95%", "motion": "turns TeS₃ groups"}, {"frequency_cm-1": 175, "symmetry": "B1 (∥ a)", "relative_intensity": 3, "raman_active": true, "kinetic_energy": "S 91%", "motion": "bends TeS₃ groups"}, {"frequency_cm-1": 190, "symmetry": "B2 (∥ b)", "relative_intensity": 2, "raman_active": true, "kinetic_energy": "S 89%", "motion": "bends TeS₃ groups"}, {"frequency_cm-1": 198, "symmetry": "A2", "relative_intensity": null, "raman_active": true, "kinetic_energy": "S 95%", "motion": "bends TeS₃ groups"}, {"frequency_cm-1": 199, "symmetry": "A1 (∥ c)", "relative_intensity": 9, "raman_active": true, "kinetic_energy": "S 91%", "motion": "bends TeS₃ groups"}, {"frequency_cm-1": 201, "symmetry": "B1 (∥ a)", "relative_intensity": 31, "raman_active": true, "kinetic_energy": "S 82%", "motion": "bends TeS₃ groups"}, {"frequency_cm-1": 206, "symmetry": "A2", "relative_intensity": null, "raman_active": true, "kinetic_energy": "S 93%", "motion": "bends TeS₃ groups"}, {"frequency_cm-1": 208, "symmetry": "B2 (∥ b)", "relative_intensity": 3, "raman_active": true, "kinetic_energy": "S 90%", "motion": "bends TeS₃ groups"}, {"frequency_cm-1": 311, "symmetry": "B2 (∥ b)", "relative_intensity": 100, "raman_active": true, "kinetic_energy": "S 80%, Te 20%", "motion": "stretches Te–S antisymmetrically"}, {"frequency_cm-1": 315, "symmetry": "A1 (∥ c)", "relative_intensity": 62, "raman_active": true, "kinetic_energy": "S 80%, Te 20%", "motion": "stretches Te–S antisymmetrically"}, {"frequency_cm-1": 315, "symmetry": "A2", "relative_intensity": null, "raman_active": true, "kinetic_energy": "S 80%, Te 20%", "motion": "stretches Te–S antisymmetrically"}, {"frequency_cm-1": 322, "symmetry": "A2", "relative_intensity": null, "raman_active": true, "kinetic_energy": "S 81%, Te 19%", "motion": "stretches Te–S antisymmetrically"}, {"frequency_cm-1": 326, "symmetry": "B1 (∥ a)", "relative_intensity": 81, "raman_active": true, "kinetic_energy": "S 83%, Te 17%", "motion": "stretches Te–S"}, {"frequency_cm-1": 335, "symmetry": "A1 (∥ c)", "relative_intensity": 33, "raman_active": true, "kinetic_energy": "S 81%, Te 19%", "motion": "stretches Te–S antisymmetrically"}, {"frequency_cm-1": 342, "symmetry": "B1 (∥ a)", "relative_intensity": 2, "raman_active": true, "kinetic_energy": "S 80%, Te 20%", "motion": "stretches Te–S antisymmetrically"}, {"frequency_cm-1": 343, "symmetry": "A1 (∥ c)", "relative_intensity": 7, "raman_active": true, "kinetic_energy": "S 87%", "motion": "stretches Te–S"}, {"frequency_cm-1": 347, "symmetry": "B2 (∥ b)", "relative_intensity": 1, "raman_active": true, "kinetic_energy": "S 78%, Te 22%", "motion": "stretches Te–S antisymmetrically"}, {"frequency_cm-1": 365, "symmetry": "A2", "relative_intensity": null, "raman_active": true, "kinetic_energy": "S 87%", "motion": "stretches Te–S"}, {"frequency_cm-1": 369, "symmetry": "B2 (∥ b)", "relative_intensity": 2, "raman_active": true, "kinetic_energy": "S 90%", "motion": "stretches Te–S symmetrically"}, {"frequency_cm-1": 371, "symmetry": "B1 (∥ a)", "relative_intensity": 0, "raman_active": true, "kinetic_energy": "S 84%, Te 16%", "motion": "stretches Te–S"}]}, "ground_state": {"method": "r²SCAN+rVV10", "program": "dft", "energy_above_hull_meV_per_atom": 12, "magnetic_order": "none"}, "notes_on_the_results": {"notes": ["The second strongest line, at 326 cm⁻¹, is 81% as strong as the strongest, so a small error could make them change places.", "The Born charges, as means over directions and each element's atoms, are 2.66 for Ba, 3.42 for Te and −2.03 for S. A line's dipole needn't follow from the mean Born charges, since their principal values run from 2.60 to 4.16 for Te and from −3.60 to −1.03 for S.", "The remaining notes are on the crystal's structure and ground state.", "The crystal lies 12 meV per atom above another structure of this formula, one from the Materials Project in space group Pnma."]}, "run_times": {"this_property": ["r²SCAN+rVV10 finite-difference Γ-point phonons with their ground state (20 atoms, 24 k-points): 4.2 min on 16 vCPUs (Intel Xeon).", "r²SCAN DFPT permittivity and Born charges with their ground state (20 atoms, 24 k-points, 120-point k-mesh for the density and further k-points of its own for the field's response): 3.6 min on 16 vCPUs (Intel Xeon).", "Together these used 2.1 vCPU-hours."]}}